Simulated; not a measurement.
{"formula": "Ti3Sb", "space_group": "Cmcm", "property": "magnetic moments under pressure", "method": {"name": "r²SCAN, from cells of slightly less and more volume with the shape and atoms relaxed, at 0 K", "program": "dft", "known_error": "In our tests of r²SCAN on three strongly magnetic metals, the net moment's fall with pressure was within 12% of the measured one in two of them, but three times too small in YFe₂, and in 29 crystals whose d ln m/d ln V was 1 or more, another meta-GGA found no magnetic order in half, and typically differed by a factor of two in the rest."}, "notes": ["The values leave out spin–orbit coupling.", "The remaining notes are on the crystal's structure and ground state.", "r²SCAN can give a metal moments that are too large, or that the real one lacks, and can choose the wrong order."], "caution": "The crystal's structure or ground state is in some doubt; see the notes after the results.", "values": {"log_moment_slope_with_log_volume": 4.6, "hydrostatic_bulk_modulus_GPa": 117}, "structure": {"cell": {"a": 6.167, "b": 9.71, "c": 4.737}, "sites": [["Ti", "4c", 0, 0.1313, 0.25], ["Ti", "8g", 0.2359, 0.4053, 0.25], ["Sb", "4c", 0, 0.6681, 0.25]], "relaxed_in": "r²SCAN", "starting_structure": "a calculated one from the Open Quantum Materials Database"}, "ground_state": {"method": "r²SCAN", "program": "dft", "energy_above_hull_meV_per_atom": 20, "magnetic_order": "antiferromagnetic"}, "notes_on_the_results": {"notes": ["With 2% less and more volume (steps of 0.02 in ln V), and the shape and atoms relaxed, in the same magnetic order, the pressure changes by +2.46 and −2.24 GPa, which is a bulk modulus of 117 GPa. Each 1% of volume changes a by 0.32%, b by 0.37% and c by 0.31%.", "The integral of the spin density's size, which is 0.44 μB per atom, changes by −9.04% when squeezed and by +9.35% when stretched, so d ln m/d ln V is 4.60.", "The remaining notes are on the crystal's structure and ground state.", "The crystal lies 20 meV per atom above another structure of this formula, a measured one (COD 1531827) in space group Pm-3n.", "In its magnetic order, a distortion strains the crystal by up to 1.2% and shifts atoms by up to 0.04 Å, which is averaged out in the structure that is given."]}, "run_times": {"this_property": ["r²SCAN relaxation in a fixed cell, 7 runs (16 atoms, 324 k-points, spin-polarised): from 54 s (2 steps) to 2.9 min (5 steps) on 16 vCPUs (Intel Xeon), summing to 12 min."]}}